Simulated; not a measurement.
{"material": "amorphous Si₄₃N₂₉H₂₈ at 2.331 g/cm³", "family": "covalent amorphous films", "design": {"base": "Si", "second": "N", "second_percent": 29, "third": "H", "third_percent": 28, "fourth": null, "fourth_percent": 0, "packing": 93}, "nominal_atomic_percent": {"H": 28.0, "N": 29.0, "Si": 43.0}, "method": "One cell of this glass, which learned potentials quenched from the melt and DFT then relaxed. One cell's values scatter about the glass's. Springs hindered gas molecules from forming while it was hot, and where there is Si they also hinder any O from bonding to C or H. The density is an input. So fast a quench leaves far more dangling bonds than a real film has, and the composition may really crystallise or unmix. VASP then calculated the cells in r²SCAN+rVV10 at one k-point, without spin. A cell counts as relaxed if no force is over 0.15 eV/Å. A learned potential proposes how the ions follow a strain or a field, and directions in which it slides are pinned. That can leave one cell's modulus a fifth too high. The moduli are Voigt's averages, an upper bound. Neighbours are counted within 0.4 Å of the sum of their covalent radii but not across four-membered rings, and their means are over the atoms other than hydrogen. The mean bond length averages each kind of bond's median, and leaves out bonds to hydrogen. The formation energy is from the elements' crystals and molecules, whose runs had their own cutoff and k-meshes, with no correction. The electrons' responses are plain r²SCAN's. The spectrum is of independent electrons on a finer mesh, with the empty bands raised by HSE06's shift. The index is at 633 nm, from ε∞ in a finite field, with that spectrum's dispersion. A defect's absorption can pull a cell's index below √ε∞.", "check_against_measurements": {"summary": "Against measurements on deposited films, at their measured densities, this method's mean error, and its root-mean-square error in a change, were: Young's modulus 15% high and 31% (9 cases, and 4 with no value); index 31% high and 76% (10 cases, and 7 with no value); dielectric constant κ 4% low and 23% (13 cases, and 1 with no value). Over amorphous materials of all sorts, they were 1% high and 2% for 50 bond lengths, and 1% high and 13% for 53 coordination numbers. The index did no better than predicting no change. No formation energy or thermal conductivity was compared.", "properties": {"Young's modulus": {"bar": "missed, with an error in a change of 31%, against a bar of 22% and 143% for predicting no change", "least_change_taken_as_resolved": "37%"}, "dielectric constant κ": {"bar": "missed, with an error in a change of 23%, against a bar of 15% and 40% for predicting no change", "least_change_taken_as_resolved": "27%"}, "mean bond length": {"bar": "missed, with an error in a change of 2.7% among films, against a bar of 2% and 22% for predicting no change", "least_change_taken_as_resolved": "4%"}, "mean coordination number": {"bar": "missed, with an error in a change of 13% (15% among films), against a bar of 10% and 69% for predicting no change", "least_change_taken_as_resolved": "17%"}}, "failed": {"refractive index": "an error in a change of 76%, against a bar of 3.5% and 18% for predicting no change"}}, "atoms_in_the_cell": {"H": 34, "N": 36, "Si": 53}, "density_g_per_cm3": 2.331, "youngs_modulus_gpa": 98.743, "mean_coordination": 3.596, "mean_bond_length_angstrom": 1.912, "formation_energy_ev_per_atom": -0.459, "pressure_gpa": 4.157, "bulk_modulus_gpa": 80.094, "shear_modulus_gpa": 38.139, "hse06_gap_between_levels_at_gamma_ev": 1.262, "failures": ["It gave no response to a field. Its ε∞ was very uneven or far too large, as a level in the gap can make it, and is left out."], "structure_from_the_learned_potential": {"cubic_cell_side_angstrom": 11.303, "positions_angstrom": {"H": [[3.838, 0.096, 4.728], [1.583, 1.109, 5.577], [4.854, 7.3, 9.046], [9.812, 1.062, 1.35], [6.089, 7.685, 3.525], [7.635, 5.706, 7.326], [7.716, 7.297, 8.52], [6.007, 3.93, 7.199], [4.395, 9.867, 3.304], [5.236, 8.855, 10.269], [0.792, 10.345, 8.455], [9.984, 5.405, 8.174], [4.082, 9.998, 10.329], [0.482, 10.809, 2.662], [7.614, 5.686, 10.595], [4.814, 5.778, 2.126], [3.546, 6.72, 4.825], [11.167, 7.551, 1.497], [5.628, 5.101, 8.766], [11.196, 10.009, 0.339], [6.353, 2.944, 3.614], [4.127, 7.266, 2.069], [5.655, 7.144, 0.355], [3.075, 0.101, 8.95], [4.965, 9.409, 5.312], [2.364, 0.94, 2.548], [1.352, 7.544, 5.391], [5.076, 9.09, 1.168], [2.569, 9.638, 5.248], [10.539, 9.361, 2.383], [11.126, 8.824, 4.11], [7.338, 2.934, 5.186], [5.649, 1.72, 7.019], [3.044, 8.177, 10.243]], "N": [[0.831, 0.7, 0.383], [5.857, 4.319, 6.273], [3.237, 3.816, 5.354], [3.528, 5.907, 7.311], [8.587, 8.291, 3.682], [5.365, 3.163, 3.704], [2.622, 10.051, 1.282], [5.784, 0.402, 9.163], [4.8, 2.979, 10.106], [0.628, 6.115, 9.742], [9.58, 4.033, 5.798], [4.529, 9.326, 9.706], [2.628, 3.352, 8.12], [0.782, 1.243, 8.977], [0.082, 2.613, 7.139], [0.796, 7.68, 1.862], [4.975, 1.782, 6.264], [5.75, 7.158, 6.115], [3.98, 10.534, 7.256], [9.519, 4.359, 3.071], [3.391, 5.296, 9.996], [2.137, 2.931, 10.914], [0.255, 2.974, 1.722], [2.198, 1.078, 6.384], [7.771, 5.929, 4.768], [3.161, 0.677, 9.786], [1.786, 5.28, 0.939], [2.206, 7.805, 10.746], [10.511, 6.377, 4.671], [7.318, 5.952, 2.098], [6.506, 9.435, 7.54], [1.734, 5.563, 3.724], [1.018, 5.085, 6.367], [0.618, 3.26, 4.42], [3.149, 7.474, 2.104], [2.884, 3.33, 2.512]], "Si": [[9.983, 8.872, 6.824], [7.316, 0.958, 0.797], [5.871, 5.868, 1.092], [7.869, 3.133, 0.325], [9.606, 1.155, 4.08], [5.06, 0.885, 1.196], [4.875, 3.255, 5.357], [2.153, 8.449, 1.145], [10.065, 8.019, 4.729], [8.002, 8.697, 8.133], [9.092, 9.314, 2.229], [7.452, 0.65, 9.642], [9.353, 10.871, 5.876], [1.589, 2.019, 7.653], [8.628, 2.536, 5.726], [4.556, 2.911, 2.198], [10.446, 9.103, 10.761], [4.423, 5.947, 8.775], [8.068, 0.0, 2.79], [7.751, 9.762, 4.566], [1.857, 6.365, 2.272], [9.295, 5.174, 4.581], [2.621, 4.546, 6.832], [7.365, 6.958, 3.468], [2.021, 5.978, 10.714], [8.597, 1.036, 7.555], [4.303, 10.15, 1.86], [6.76, 5.761, 6.153], [8.928, 6.234, 11.09], [10.726, 3.05, 3.199], [1.544, 11.302, 1.775], [0.891, 9.062, 7.718], [11.265, 3.758, 5.964], [8.623, 4.847, 1.67], [9.812, 3.108, 10.257], [2.974, 9.195, 6.608], [4.007, 7.109, 6.166], [1.701, 1.312, 10.384], [10.835, 1.844, 0.636], [4.715, 1.227, 10.255], [3.802, 0.548, 6.125], [1.778, 3.582, 1.176], [8.574, 9.97, 9.895], [10.522, 1.867, 8.449], [6.155, 8.834, 5.954], [3.237, 3.6, 9.736], [5.251, 10.252, 8.393], [10.396, 5.314, 9.595], [8.341, 8.404, 0.288], [5.645, 3.756, 0.176], [0.868, 6.205, 5.06], [2.193, 3.91, 3.997], [0.699, 7.847, 9.622]]}}, "structure_relaxed_by_dft": {"cubic_cell_side_angstrom": 11.303, "positions_angstrom": {"H": [[3.837, 0.027, 4.709], [1.528, 0.814, 5.693], [4.576, 7.432, 8.999], [9.791, 1.055, 1.31], [6.078, 7.678, 3.543], [7.695, 5.693, 7.401], [7.925, 7.501, 8.712], [5.984, 3.902, 7.212], [4.433, 9.85, 3.299], [5.297, 8.845, 10.27], [0.886, 10.4, 8.397], [9.943, 5.412, 8.179], [4.189, 10.033, 10.433], [0.419, 10.808, 2.65], [7.565, 5.719, 10.573], [4.757, 5.762, 2.176], [3.67, 6.683, 4.76], [11.126, 7.561, 1.488], [5.655, 5.292, 8.841], [11.208, 9.857, 0.487], [6.346, 2.86, 3.576], [4.089, 7.333, 2.157], [5.621, 7.09, 0.369], [3.043, 0.056, 8.968], [5.073, 9.375, 5.352], [2.314, 0.934, 2.623], [1.422, 7.512, 5.446], [5.019, 9.031, 1.152], [2.598, 9.567, 5.219], [10.498, 9.417, 2.422], [11.15, 8.847, 4.161], [7.43, 2.996, 4.952], [5.739, 1.638, 6.899], [3.006, 8.237, 10.283]], "N": [[0.828, 0.696, 0.38], [5.915, 4.279, 6.266], [3.263, 3.79, 5.323], [3.564, 5.858, 7.255], [8.61, 8.258, 3.719], [5.367, 3.13, 3.676], [2.595, 10.061, 1.322], [5.723, 0.487, 9.052], [4.769, 3.007, 10.102], [0.546, 6.192, 9.785], [9.612, 4.033, 5.774], [4.594, 9.381, 9.762], [2.62, 3.325, 8.098], [0.721, 1.239, 8.962], [0.084, 2.562, 7.086], [0.754, 7.663, 1.872], [4.967, 1.76, 6.252], [5.816, 7.138, 6.2], [4.01, 10.462, 7.226], [9.526, 4.354, 3.052], [3.32, 5.319, 9.954], [2.103, 2.937, 10.88], [0.231, 2.992, 1.665], [2.229, 1.054, 6.388], [7.8, 5.923, 4.799], [3.126, 0.706, 9.749], [1.766, 5.285, 0.923], [2.163, 7.849, 10.762], [10.545, 6.383, 4.661], [7.266, 5.88, 2.143], [6.566, 9.45, 7.623], [1.755, 5.547, 3.722], [1.044, 5.041, 6.347], [0.626, 3.253, 4.383], [3.102, 7.48, 2.108], [2.869, 3.312, 2.475]], "Si": [[10.03, 8.913, 6.886], [7.362, 0.725, 0.839], [5.815, 5.825, 1.138], [7.84, 2.96, 0.275], [9.671, 1.137, 4.013], [5.074, 0.831, 1.165], [4.904, 3.232, 5.335], [2.098, 8.469, 1.176], [10.087, 8.022, 4.773], [8.117, 8.938, 8.346], [9.048, 9.351, 2.28], [7.386, 1.004, 9.319], [9.542, 10.873, 5.803], [1.582, 1.982, 7.649], [8.669, 2.545, 5.577], [4.54, 2.847, 2.178], [10.362, 9.283, 10.723], [4.365, 6.013, 8.769], [7.969, 0.022, 2.943], [7.839, 9.737, 4.649], [1.829, 6.354, 2.27], [9.326, 5.178, 4.564], [2.642, 4.502, 6.803], [7.351, 6.931, 3.491], [1.971, 6.014, 10.707], [8.559, 1.024, 7.313], [4.289, 10.119, 1.851], [6.828, 5.73, 6.212], [8.868, 6.243, 11.123], [10.734, 3.04, 3.163], [1.514, 0.009, 1.801], [0.955, 9.066, 7.735], [11.286, 3.727, 5.934], [8.568, 4.77, 1.651], [9.8, 3.086, 10.217], [3.017, 9.129, 6.585], [4.077, 7.061, 6.127], [1.663, 1.31, 10.36], [10.82, 1.832, 0.598], [4.698, 1.25, 10.218], [3.822, 0.5, 6.106], [1.763, 3.586, 1.142], [8.457, 10.378, 10.154], [10.466, 1.844, 8.368], [6.255, 8.811, 6.05], [3.203, 3.614, 9.718], [5.265, 10.266, 8.403], [10.337, 5.338, 9.612], [8.319, 8.467, 0.296], [5.643, 3.707, 0.191], [0.897, 6.187, 5.064], [2.206, 3.885, 3.972], [0.642, 7.931, 9.666]]}}, "run_times": ["melt and quenches on learned NEPs in LAMMPS, and an anneal on PET-MAD-S 1.6, 6 runs (123 to 126 atoms): 5,302 to 8,058 s each on 4 vCPUs (AMD EPYC).", "r²SCAN+rVV10 relaxation in VASP, 6 runs (123 to 126 atoms): 403 to 926 s each on 16 vCPUs (AMD EPYC, Intel Xeon).", "r²SCAN response to a field in VASP, 4 runs (123 to 126 atoms): 1,098 to 1,731 s each on 16 vCPUs (AMD EPYC, Intel Xeon).", "r²SCAN+rVV10 force constants in VASP, 4 runs (123 to 126 atoms): 440 to 873 s each on 16 vCPUs (AMD EPYC, Intel Xeon).", "r²SCAN+rVV10 elastic constants in VASP, 6 runs (123 to 126 atoms): 787 to 1,854 s each on 16 vCPUs (AMD EPYC, Intel Xeon).", "HSE06 levels in VASP, 4 runs (123 to 126 atoms): 101 to 115 s each on 16 vCPUs (AMD EPYC, Intel Xeon).", "r²SCAN optical spectrum in VASP, 4 runs (123 to 126 atoms): 315 to 665 s each on 16 vCPUs (AMD EPYC, Intel Xeon)."]}